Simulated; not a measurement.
{"formula": "Pr3Ni4Ge4", "space_group": "Immm", "property": "Bader charges", "method": {"name": "r²SCAN, with Bader's analysis of the density", "program": "our DFT code", "known_error": "In our tests on ten compounds of lanthanides with 4f in the core, our DFT code's charge on the lanthanide was 0.03 to 0.08 e higher than VASP's, and no other element's differed by more."}, "notes": ["Sites are numbered by element in the order of the structure's list, and are given only where an element's atoms differ by 0.05 e or more.", "A Bader charge is not an oxidation state: in a salt it's usually smaller, and in an alloy it also counts how the atoms share the space.", "Our own script averages the atoms' charges, and gives any maximum of the density on a bond between two like atoms of a non-metal or metalloid to those atoms.", "Electrons between the atoms, as in an electride, count as an atom's unless the density has a maximum there.", "The remaining notes are on the crystal's structure and ground state.", "Pr is calculated as trivalent, with its 4f electrons held in the core, so their moment and levels are left out. Its PAW file is pslibrary's, regenerated with an added f projector that was set by agreement with VASP."], "caution": "The crystal's structure or ground state is in some doubt; see the notes after the results.", "values": {"mean_charges_e": {"Pr": 1.56, "Ni": -0.49, "Ge": -0.68}, "charges_of_unlike_sites_e": {"Ni1": -0.35, "Ni2": -0.63, "Ge1": -0.88, "Ge2": -0.49}, "mean_basin_volumes_Å3": {"Pr": 20.3, "Ni": 16.0, "Ge": 20.5}}, "structure": {"cell": {"a": 4.162, "b": 4.184, "c": 23.764}, "sites": [["Pr", "2a", 0, 0, 0], ["Pr", "4j", 0.5, 0, 0.1506], ["Ni", "4i", 0, 0, 0.2484], ["Ni", "4j", 0.5, 0, 0.4006], ["Ge", "4i", 0, 0, 0.4461], ["Ge", "4j", 0.5, 0, 0.3004]], "relaxed_in": "r²SCAN", "starting_structure": "a calculated one from the Materials Project"}, "ground_state": {"method": "r²SCAN", "program": "our DFT code", "energy_above_hull_meV_per_atom": 0, "magnetic_order_without_4f_moments": "none"}, "notes_on_the_results": {"notes": ["The remaining notes are on the crystal's structure and ground state.", "Learned potentials relaxed some other structures of this formula and put them higher, and DFT didn't calculate them, so one may still be lower."]}, "run_times": {"this_property": ["Our DFT code, r²SCAN single point with Bader charges (11 atoms, 480 k-points): 22 s on 16 vCPUs (AMD EPYC)."]}}